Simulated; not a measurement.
{"formula": "MgCu5", "space_group": "C2/m", "property": "plasma frequency and Fermi velocity", "method": {"name": "r²SCAN", "program": "The DFT code and BoltzTraP2 26.3.1", "known_error": "In our tests on 28 metals, its plasma frequencies missed the measured ones by 13% in the median and were mostly too high, most of all in the magnets Fe and FeSn, at 1.7 and 2.6 times the measured."}, "notes": ["BoltzTraP2 interpolated the bands from 5772 irreducible k-points. The sums over the Fermi surface are at 300 K, without spin–orbit coupling. The plasma frequency is Drude's, unscreened. All electrons are taken to have one mean free path λ, which isn't calculated. Correlations that make electrons heavier are left out."], "values": {"plasma_frequency_eV": 7.93, "rms_fermi_velocity_1e5_m_per_s": 10.2, "resistivity_times_mean_free_path_1e-16_ohm_m2": 8.23, "lowest_plasma_frequency_eV": 7.43, "highest_plasma_frequency_eV": 8.41, "resistivity_times_mean_free_path_along_best_axis_1e-16_ohm_m2": 7.43, "resistivity_times_mean_free_path_along_worst_axis_1e-16_ohm_m2": 9.28}, "structure": {"cell": {"a": 8.223, "b": 3.679, "c": 5.199, "beta": 108.82}, "sites": [["Mg", "2a", 0, 0, 0], ["Cu", "2c", 0, 0, 0.5], ["Cu", "4i", 0.3258, 0, 0.6573], ["Cu", "4i", 0.3356, 0, 0.178]], "relaxed_in": "r²SCAN", "starting_structure": "a calculated one from the Alexandria database"}, "ground_state": {"method": "r²SCAN", "program": "dft", "energy_above_hull_meV_per_atom": 50, "magnetic_order": "none"}, "notes_on_the_results": {"notes": ["The plasma frequency is 8.41 eV at 4° from a, 7.91 along b and 7.43 at 4° from the normal to the ab plane, with a root mean square of 7.93. On their own k-mesh, these sums have 0.29 states per eV and atom at the Fermi level.", "The resistivity times λ is 7.43 × 10⁻¹⁶ Ω m² at 3° from a, 8.17 along b and 9.28 at 3° from the normal to the ab plane, with a harmonic mean of 8.23."]}, "run_times": {"this_property": ["r²SCAN single point with band energies, 4 runs (6 atoms, 576 k-points): from 15 s (bands at 262 k-points) to 34 s (bands at 320 k-points) on 4 vCPUs (AMD EPYC), summing to 1.7 min.", "r²SCAN single point with band energies, 8 runs (6 atoms, 576 k-points): from 10 s (bands at 826 k-points) to 15 s (bands at 1,154 k-points) on 16 vCPUs (AMD EPYC), summing to 97 s.", "BoltzTraP2, band interpolation and Boltzmann transport, 3 runs (6 atoms, 5 bands): from 14 s (262 irreducible k-points) to 31 s (2,018 irreducible k-points) on 4 vCPUs (AMD EPYC), summing to 63 s.", "BoltzTraP2, band interpolation and Boltzmann transport (6 atoms, 5 bands, 5,772 irreducible k-points): 1.9 min on 32 vCPUs (AMD EPYC).", "Together these used 99 vCPU-minutes."]}}